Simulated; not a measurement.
{"formula": "Y2NiIrAl4", "space_group": "Amm2", "property": "orbital make-up of the electronic states", "method": {"name": "r²SCAN, with Löwdin's projections of the states", "program": "our DFT code", "known_error": "In our tests on 61 crystals, our DFT code and VASP agreed within 0.05 eV on a centre and 1 point on a share nine times in ten, but another choice of orbitals often changes a share by 10 to 60% of itself, and typically moves a centre by 0.1 eV, or by 0.3 for an early metal's d and 0.7 for a metal's p."}, "notes": ["Our DFT code projects the states on free atoms' orbitals, made orthogonal by Löwdin's method, and our own script averages over energy, so counts and shares are approximate.", "A shell's centre is the mean energy of the middle 80% of its filled states, over all its element's atoms, and its marks are the means around their 10% and 90% points. Its count includes its share of the bonds, so a formally empty shell has one too.", "Energies are from the Fermi level, and states are counted down to −12 eV, or −17 for Y 4d and Al 3p. A shell may have gaps between its marks, so its centre is a mean and needn't be a level. Weight in a distant band can pull a mark far out, and the centre too.", "Densities of states are of both spins, and are converged to about 5%, except beside narrow peaks and in dips. Those at the Fermi level are averaged over about 0.1 eV, so beside a steep edge they take in its tail.", "The rest of the states lies in shells that aren't named, such as most elements' outer s, or in no orbital, as between the atoms. Most metals' empty p shells aren't projected on, so their neighbours' counts and shares take in part of that weight.", "The d shell of Y is wide enough to take in part of the neighbours' states, so its weight in the filled states and at the Fermi level can be too high.", "These states are calculated without spin–orbit coupling, which would split Ir 5d."], "values": {"filled_shells": {"Y 4d": {"electrons_per_atom": 2.1, "centre_eV": -2.31, "lower_mark_eV": -5.8, "upper_mark_eV": -0.3}, "Ni 3d": {"electrons_per_atom": 8.9, "centre_eV": -2.05, "lower_mark_eV": -3.0, "upper_mark_eV": -1.1}, "Ir 5d": {"electrons_per_atom": 8.2, "centre_eV": -3.08, "lower_mark_eV": -4.8, "upper_mark_eV": -1.4}, "Al 3p": {"electrons_per_atom": 2.3, "centre_eV": -2.94, "lower_mark_eV": -6.5, "upper_mark_eV": -0.5}}, "states_at_the_fermi_level_per_eV_per_atom": 0.54, "mean_states_per_eV_per_atom_in_ranges_from_the_fermi_level": {"−1.5 to 0 eV": 0.64, "−0.3 to 0 eV": 0.59, "0 to 0.3 eV": 0.45, "0 to 1.5 eV": 0.35}, "shares_at_the_fermi_level_percent": {"Y 4d": 37, "Al 3p": 35, "Ir 5d": 8, "Ni 3d": 8, "the rest": 11}, "states_at_the_fermi_level_per_eV_per_atom_of_its_element": {"Y 4d": 0.8, "Ni 3d": 0.35, "Ir 5d": 0.36, "Al 3p": 0.38}}, "structure": {"cell": {"a": 6.984, "b": 4.091, "c": 10.301}, "sites": [["Y", "2a", 0, 0, 0], ["Y", "2b", 0.5, 0, 0.1241], ["Ni", "2a", 0, 0, 0.2754], ["Ir", "2b", 0.5, 0, 0.8457], ["Al", "4c", 0.1879, 0, 0.7187], ["Al", "4c", 0.2981, 0, 0.4]], "relaxed_in": "r²SCAN", "starting_structure": "a calculated one from the Open Quantum Materials Database"}, "ground_state": {"method": "r²SCAN", "program": "our DFT code", "energy_above_hull_meV_per_atom": 21, "magnetic_order": "none"}, "notes_on_the_results": {"notes": ["Within 1.5 eV of the Fermi level the density of states, per eV and atom and averaged over about 0.1 eV, is highest (0.81) at −1.35 eV. Within 1.5 eV of the Fermi level it is lowest (0.23) at +0.75 eV."]}, "run_times": {"this_property": ["Our DFT code, r²SCAN single point with density of states (8 atoms, 405 k-points, 2,890-point k-mesh for the density of states): 30 s on 16 vCPUs (AMD EPYC)."]}}